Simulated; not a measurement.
{"formula": "SrLa2In6", "space_group": "P6/mmm", "property": "orbital make-up of the electronic states", "method": {"name": "r²SCAN, with Löwdin's projections of the states", "program": "our DFT code", "known_error": "In our tests on 61 crystals, our DFT code and VASP agreed within 0.05 eV on a centre and 1 point on a share nine times in ten, but another choice of orbitals often changes a share by 10 to 60% of itself, and typically moves a centre by 0.1 eV, or by 0.3 for an early metal's d and 0.7 for a metal's p."}, "notes": ["Our DFT code projects the states on free atoms' orbitals, made orthogonal by Löwdin's method, and our own script averages over energy, so counts and shares are approximate.", "A shell's centre is the mean energy of the middle 80% of its filled states, over all its element's atoms, and its marks are the means around their 10% and 90% points. Its count includes its share of the bonds, so a formally empty shell has one too.", "Energies are from the Fermi level, and states are counted down to −12 eV, or −17 for La 5d, In 5s and In 5p. A shell may have gaps between its marks, so its centre is a mean and needn't be a level. Weight in a distant band can pull a mark far out, and the centre too.", "Densities of states are of both spins, and are converged to about 5%, except beside narrow peaks and in dips. Those at the Fermi level are averaged over about 0.1 eV, so beside a steep edge they take in its tail.", "The rest of the states lies in shells that aren't named, such as most elements' outer s, or in no orbital, as between the atoms. Most metals' empty p shells aren't projected on, so their neighbours' counts and shares take in part of that weight.", "The empty d shell of Sr is projected on for the shares, and not for the counts.", "The d shells of Sr and La are wide enough to take in part of the neighbours' states, so their weight in the filled states and at the Fermi level can be too high.", "The f shell of La is empty in the free atom, so its count is mixed in from other states, and its weight in the filled states and at the Fermi level depends much on the projection.", "These states are calculated without spin–orbit coupling, which would split In 5p."], "values": {"filled_shells": {"La 5d": {"electrons_per_atom": 2.2, "centre_eV": -1.8, "lower_mark_eV": -6.0, "upper_mark_eV": -0.2}, "La 4f": {"electrons_per_atom": 0.1, "centre_eV": -1.29, "lower_mark_eV": -4.0, "upper_mark_eV": -0.1}, "In 5s": {"electrons_per_atom": 1.1, "centre_eV": -6.02, "lower_mark_eV": -7.8, "upper_mark_eV": -2.9}, "In 5p": {"electrons_per_atom": 2.2, "centre_eV": -2.41, "lower_mark_eV": -6.1, "upper_mark_eV": -0.6}}, "states_at_the_fermi_level_per_eV_per_atom": 0.53, "mean_states_per_eV_per_atom_in_ranges_from_the_fermi_level": {"−1.5 to 0 eV": 0.53, "−0.3 to 0 eV": 0.59, "0 to 0.3 eV": 0.51, "0 to 1.5 eV": 0.67}, "shares_at_the_fermi_level_percent": {"In 5p": 38, "La 5d": 36, "Sr 4d": 12, "In 5s": 5, "La 4f": 5, "the rest": 4}, "states_at_the_fermi_level_per_eV_per_atom_of_its_element": {"Sr 4d": 0.59, "La 5d": 0.87, "La 4f": 0.11, "In 5s": 0.041, "In 5p": 0.3}}, "structure": {"cell": {"a": 8.642, "c": 4.013}, "sites": [["Sr", "1a", 0, 0, 0], ["La", "2c", "1/3", "2/3", 0], ["In", "6k", 0.335, 0, 0.5]], "relaxed_in": "r²SCAN", "starting_structure": "a calculated one from the Alexandria database"}, "ground_state": {"method": "r²SCAN", "program": "our DFT code", "energy_above_hull_meV_per_atom": 48, "magnetic_order": "none"}, "notes_on_the_results": {"notes": ["Within 1.5 eV of the Fermi level the density of states, per eV and atom and averaged over about 0.1 eV, is highest (1.32) at the upper end of that range. Within 1.5 eV of the Fermi level it is lowest (0.38) at +0.60 eV."]}, "run_times": {"this_property": ["Our DFT code, r²SCAN single point with density of states, 2 runs (9 atoms, 225 k-points, 1,296-point k-mesh for the density of states): 16 to 20 s each on 16 vCPUs (AMD EPYC).", "Of these, the runs added for the analysis of the shells (methods run: r²SCAN) used 5.3 vCPU-minutes.", "Of these, the runs added for the analysis of the Fermi level (methods run: r²SCAN) used 4.3 vCPU-minutes.", "A calculation may also rest on runs that weren't added for it."]}}